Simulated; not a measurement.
{"formula": "RbAuGa2Br8", "space_group": "P-3", "property": "refractive index and optical absorption", "method": {"name": "r²SCAN+rVV10 by independent particles, moved to HSE06's gap, without excitons, local fields, phonons or spin–orbit coupling", "program": "dft", "known_error": "In our tests on 54 crystals with direct gaps over 1.2 eV, it missed the refractive index measured below the gap by 3% on average, while Abbe numbers were about a quarter too high, and absorption near the edge was often only half the measured."}, "notes": ["If p, d or f levels of Au form a band edge, spin–orbit coupling mixes them, which can brighten a weak or forbidden transition, though not one that parity forbids, and can shrink the spread between polarisations.", "The onsets share the error of HSE06's gap. In our tests on 31 oxides and halides of Zn, Cd, Ga, In, Ge, Sn or Sb, HSE06's gap was nearly always narrower than the measured one, by 0.55 eV on average.", "The remaining notes are on the crystal's structure and ground state.", "In our tests on compounds of Rh, Ir, Pd, Pt or Au with oxygen or a halogen, the gap in r²SCAN+rVV10 was typically 30 to 50% narrower than HSE06's, which may itself be too wide.", "With spin–orbit coupling a gap in r²SCAN+rVV10 is usually too narrow, so it needn't be nearer the real one than the gap without."], "caution": "Some of these results are doubtful; see the notes after them.", "structure": {"cell": {"a": 6.678, "c": 9.615}, "sites": [["Rb", "1a", 0, 0, 0], ["Au", "1b", 0, 0, 0.5], ["Ga", "2d", "1/3", "2/3", 0.2474], ["Br", "2d", "1/3", "2/3", 0.0045], ["Br", "6g", -0.0049, 0.336, 0.3221]], "relaxed_in": "r²SCAN+rVV10", "starting_structure": "a calculated one from the Alexandria database"}, "values": {"refractive_index_at_long_wavelengths": 1.95, "electronic_permittivity": 3.79, "refractive_index_at_589_nm": 2.01, "birefringence_at_long_wavelengths": 0.006, "birefringence_at_589_nm": 0.006, "abbe_number": null, "onset_of_direct_absorption_at_1_per_μm_eV": 3.37, "onset_above_band_gap_eV": 0.72, "onset_of_direct_absorption_at_10_per_μm_eV": 4.12, "direct_absorption_at_589_nm_per_μm": 0, "efficiency_of_an_ideal_solar_cell_0.5_μm_thick_by_direct_absorption_percent": 2.5}, "ground_state": {"method": "r²SCAN+rVV10", "program": "dft", "energy_above_hull_meV_per_atom": 50, "magnetic_order": "none"}, "notes_on_the_results": {"notes": ["Every transition is moved up by 0.87 eV, which makes the least direct gap 2.73 eV, as in HSE06. The band gap in HSE06 is 2.65 eV, and without phonons nothing is absorbed between the two.", "The transition across r²SCAN+rVV10's least direct gap, at Γ, is forbidden or nearly so: its Kane energy 2|p|²/m is under 0.01 eV. The first transition at that point whose mean Kane energy is 1 eV or more lies 1.33 eV higher.", "Direct absorption that is under 1 per μm, but can still matter in a thick piece, begins at the least direct gap of 2.73 eV.", "Some polarisation reaches 1 per μm at 3.24 eV, and at 3.53 eV all of them do, a spread of 0.29 eV. By axis, it is first reached at 3.53 eV across c and 3.24 eV along c.", "Up to 10 eV, the mean ε₂, smoothed by 0.1 eV, has peaks of 2.7 at 4.4 eV, 2.6 at 5.5 eV, 4.2 at 6.5 eV and 5.3 at 8.4 eV.", "The mean index rises by 0.0530 from 656 to 486 nm, for an Abbe number of 19.1, which doesn't count, since the crystal absorbs at or near those wavelengths.", "Sunlight (AM1.5G) offers 4.5 mA/cm² above the band gap of 2.65 eV, of which a film 500 nm thick on a mirror, with no reflection at its front, absorbs 1.2 by direct transitions. With only the radiative loss of a perfect absorber with that gap, a film's efficiency would be 2.5%.", "Spin–orbit coupling, which is left out, narrows the least direct gap by 0.15 eV, and may move the onsets by as much."]}, "run_times": {"this_property": ["HSE06 single point (12 atoms, 24 k-points): 9 s on 16 vCPUs (AMD EPYC).", "r²SCAN+rVV10 single point with independent-particle optics (12 atoms, 48 k-points, 120 bands, k·p interpolation between the k-points): 22 s on 4 vCPUs (AMD EPYC).", "r²SCAN+rVV10 single point with independent-particle optics (12 atoms, 48 k-points, 1 k-point for the optics, 24 empty bands): 13 s on 4 vCPUs (AMD EPYC).", "Together these used 4.7 vCPU-minutes."]}}